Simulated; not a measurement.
{"formula": "PbO2", "space_group": "P4_2/mnm", "property": "relaxed structure and ground state", "method": {"name": "AM05", "program": "VASP 6.6.1", "in_general": "The crystal is relaxed with density functional theory in VASP, a plane-wave PAW code, using AM05, a GGA functional, with spin. DFT starts from a learned potential's guess (PET-MAD or PET-OMat) where that lies near the starting structure, and from the starting structure too where the guess goes far. A few collinear magnetic orders are tried wherever a moment survives, and the relaxation keeps the starting symmetry unless such an order lowers it. All this is at 0 K, for perfectly ordered crystals, without zero-point energy, spin–orbit coupling, a Hubbard U or long-range dispersion forces. VASP gives the energies, forces and stresses, and our own optimiser moves the atoms and the cell, with the stress corrected for the finite cutoff."}, "values": {"volume_Å3_per_atom": 14.32, "density_g_per_cm3": 9.25, "band_gap_eV": 0.0, "magnetic_order": "none"}, "structure": {"cell": {"a": 5.024, "c": 3.403}, "sites": [["Pb", "2a", 0, 0, 0], ["O", "4f", 0.308, 0.308, 0]], "relaxed_in": "AM05", "starting_structure": "a measured one from the Crystallography Open Database", "before_relaxation": {"space_group": "P4_2/mnm", "cell": {"a": 4.958, "c": 3.388}, "sites": [["Pb", "2a", 0, 0, 0], ["O", "4f", 0.3072, 0.3072, 0]]}}, "measured": ["Measured at an unlisted temperature: a = 4.958 Å and c = 3.388 Å (Bolzan et al., Acta Crystallographica B, 1997; COD 9014175). The relaxed volume is 3.1% larger. In the measured cell, the relaxed fractional coordinates put every atom within 0.01 Å of its measured place."], "notes_on_the_results": {"notes": ["Relaxed PbO₂: space group P4_2/mnm, 6 atoms in the primitive cell, 14.32 Å³ per atom, 9.25 g/cm³", "Neighbours: Pb has 6 O (4 at 2.18 and 2 at 2.19 Å) [PbO₆ octahedron, angles 77 to 103°]. O has 3 Pb (2 at 2.18 and 1 at 2.19 Å). The shortest Pb–Pb distance is 3.40 Å.", "Elemental O couldn't be calculated in AM05, so there is no formation energy.", "Magnetism: no moments survive from a start with parallel spins.", "Band gap (AM05): none, or under 0.05 eV, as the valence and conduction bands touch or nearly do. The density of states at the Fermi level, averaged over about 0.1 eV, is 0.07 per eV per atom."]}, "run_times": {"this_calculation": ["VASP, AM05 single point, 2 runs (6 atoms): 16 s (54 k-points, spin-polarised, light settings) and 25 s (216 k-points) on 16 vCPUs (AMD EPYC).", "The learned potential PET-OMat, finite-difference Hessian to precondition DFT's relaxation (6 atoms): 8 s on 4 vCPUs (AMD EPYC).", "VASP, AM05 relaxation (6 atoms, 175 k-points, 3 steps): 31 s on 16 vCPUs (AMD EPYC).", "VASP, AM05 single point with band energies (6 atoms, 216 k-points, bands at 679 k-points): 2.2 min on 16 vCPUs (AMD EPYC).", "Together these used 56 vCPU-minutes."]}}